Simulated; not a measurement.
{"formula": "Sn2Te2Se", "space_group": "R-3m", "property": "plasma frequency and Fermi velocity", "method": {"name": "r²SCAN+rVV10", "program": "Our DFT code and BoltzTraP2 26.3.1", "known_error": "In our tests on 28 metals, its plasma frequencies missed the measured ones by 13% in the median and were mostly too high, most of all in the magnets Fe and FeSn, at 1.7 and 2.6 times the measured."}, "notes": ["BoltzTraP2 interpolated the bands from 1128 irreducible k-points. The sums over the Fermi surface are at 300 K, without spin–orbit coupling. The plasma frequency is Drude's, unscreened. All electrons are taken to have one mean free path λ, which isn't calculated. Correlations that make electrons heavier are left out."], "structure": {"cell": {"a": 4.171, "c": 29.646}, "sites": [["Sn", "6c", 0, 0, 0.3924], ["Te", "6c", 0, 0, 0.2178], ["Se", "3a", 0, 0, 0]], "relaxed_in": "r²SCAN+rVV10", "starting_structure": "a calculated one from the Alexandria database"}, "values": {"plasma_frequency_eV": 3.42, "rms_fermi_velocity_1e5_m_per_s": 5.67, "resistivity_times_mean_free_path_1e-16_ohm_m2": 25.3, "lowest_plasma_frequency_eV": 3.12, "highest_plasma_frequency_eV": 3.57, "resistivity_times_mean_free_path_along_best_axis_1e-16_ohm_m2": 24.4, "resistivity_times_mean_free_path_along_worst_axis_1e-16_ohm_m2": 27.3}, "ground_state": {"method": "r²SCAN+rVV10", "program": "our DFT code", "energy_above_hull_meV_per_atom": 13, "magnetic_order": "none"}, "repeats": [{"of": "a sum over the Fermi surface", "report": ["Fermi surface at 300 K, on the structure that our DFT code relaxed, by BoltzTraP2 on VASP's bands in r²SCAN+rVV10 without spin–orbit coupling.", "The plasma frequency is 3.52 eV in the ab plane and 3.14 along c, with a root mean square of 3.40. The root-mean-square velocity is 5.61 × 10⁵ m/s. On its own k-mesh and at 300 K, this sum has 0.42 states per eV and atom at the Fermi level.", "With one mean free path for all electrons, the resistivity times that path is 24.9 × 10⁻¹⁶ Ω m² in the ab plane and 27.0 along c, with a harmonic mean of 25.5.", "Each run chooses its own uniform k-mesh, which here has 4,624 points, so part of any difference from another run may be the mesh's."], "run_times": {"this_calculation": ["BoltzTraP2, band interpolation and Boltzmann transport, 3 runs (5 atoms, 2 bands): from 4 s (438 irreducible k-points) to 6 s (169 irreducible k-points) on 4 vCPUs (Intel Xeon), summing to 15 s."]}}], "notes_on_the_results": {"notes": ["The plasma frequency is 3.57 eV in the ab plane and 3.12 along c, with a root mean square of 3.42. On their own k-mesh, these sums have 0.42 states per eV and atom at the Fermi level.", "The resistivity times λ is 24.4 × 10⁻¹⁶ Ω m² in the ab plane and 27.3 along c, with a harmonic mean of 25.3."]}, "run_times": {"this_property": ["Our DFT code, r²SCAN+rVV10 single point with band energies (5 atoms, 392 k-points, bands at 66 k-points): 17 s on 4 vCPUs (AMD EPYC).", "Our DFT code, r²SCAN+rVV10 single point with band energies, 6 runs (5 atoms, 392 k-points): from 9 s (bands at 169 k-points) to 21 s (bands at 1,128 k-points) on 16 vCPUs (AMD EPYC), summing to 74 s.", "BoltzTraP2, band interpolation and Boltzmann transport, 4 runs (5 atoms, 2 bands): from 4 s (66 irreducible k-points) to 8 s (1,128 irreducible k-points) on 4 vCPUs (Intel Xeon), summing to 22 s.", "Together these used 22 vCPU-minutes."]}}